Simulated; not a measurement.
{"title": "Mg dissolved in ZrN", "series": ["Guests in ZrN, between the sites", "Guests in ZrN, on the Zr site", "Mg in conducting nitrides, between the sites", "Mg in conducting nitrides, on a metal's site"], "method": "Plane-wave PAW DFT in our DFT code, in a neutral periodic cell of the ideal crystal, of fixed size, at 0 K, with no zero-point energy or spin–orbit coupling. The learned potential PET-OMat-S 1.0 proposed starting structures, and gives none of the values. r²SCAN relaxed them with quicker settings: a 2×2×2 k-mesh, a smearing of 0.2 eV, coarser grids, larger cores for a host's late metals, and plane waves that fade out around 390 eV. r²SCAN's energies are single points at those structures, on a 6×6×6 mesh (interpolated from a coarser one) with that cutoff at 510 eV and a search for lower electronic and magnetic states, and are extrapolated from a smearing of 0.1 eV to none. PBEsol, RPBE and optB86b-vdW gave single points on the coarse mesh, with spin only where r²SCAN has moments and with those structures stretched to each one's own lattice, and take r²SCAN's correction for the mesh.", "definitions": "A solution energy is that of putting one guest atom in the crystal, and is positive where that costs energy. The guest comes from hexagonal close-packed Mg. A removed host atom goes to a reservoir at either of two limits. Each is where the host meets that pure element (hexagonal close-packed Zr; N₂ gas) or, if that comes first, where the other element's vacancies cost nothing. Each method has its own limits, which are named as in r²SCAN. These are outer bounds, which ignore antisites, the host's other compounds and any that the guest would form. A relaxation volume is by how much the defect would swell a free crystal, from the cell's pressure. The strain energy is roughly what that swelling would take off the solution energy, and hasn't been taken off. A route's highest saddle includes the making of any vacancy, and so is its activation energy in equilibrium, along its easiest direction. Routes and sites that aren't listed aren't compared, and may be lower.", "known_errors": "These solution energies haven't been checked against measurements. Interstitials' barriers in compounds haven't been checked against measurements. In compounds, activation energies were on average 51% off the measured ones, and 9 of 10 were too high. That misses our mark for the values. In tests, a final mesh 1.6 times as dense moved 9 solution energies by 0.03 eV on average (0.9% of their size, and 0.06 eV at most). Cells of twice the size moved 15 solution energies by 0.05 eV on average (1.4% of their size, and 0.19 eV at most). VASP in our DFT code's place moved 9 solution energies by 0.01 eV on average (0.3% of their size, and 0.03 eV at most).", "host": {"name": "ZrN", "structure": "rock salt", "space_group": "Fm-3m (225)", "r²SCAN lattice constants, Å": [4.586, 4.586, 4.586], "r²SCAN bulk modulus, GPa": 262, "supercell": "128 sites, at least 12.97 Å from their images", "formation energy, eV per atom": {"r²SCAN": -1.94, "PBEsol": -1.94, "RPBE": -1.54, "optB86b-vdW": -1.95}, "r²SCAN mean Bader charges, e": {"Zr": 1.98, "N": -1.98}, "r²SCAN chemical potentials, in eV from the pure elements'": {"Zr-rich (where N vacancies cost nothing)": {"Zr": -0.4, "N": -3.48}, "N-rich (where Zr vacancies cost nothing)": {"Zr": -2.62, "N": -1.26}}}, "sites": {"on the Zr site": {"solution energy, eV": {"against pure Zr": {"r²SCAN": 1.18, "PBEsol": 1.59, "RPBE": 1.24, "optB86b-vdW": 1.4}, "Zr-rich (where N vacancies cost nothing)": {"r²SCAN": 0.77, "PBEsol": 1.12, "RPBE": 0.79, "optB86b-vdW": 1.01}, "N-rich (where Zr vacancies cost nothing)": {"r²SCAN": -1.44, "PBEsol": -1.86, "RPBE": -1.18, "optB86b-vdW": -1.81}}, "agreement": "r²SCAN, PBEsol, RPBE and optB86b-vdW put its value against pure Zr from 1.18 to 1.59 eV, a spread of 35% of r²SCAN's value.", "in r²SCAN": {"guest's nearest atoms' distances, Å": {"N": [2.26, 2.26, 2.26, 2.26, 2.26, 2.27]}, "guest's Bader charge, e": 1.73, "guest's Bader volume, Å³": 4.8, "guest's moment, μB": 0.0, "relaxation volume, Å³": -2.8, "those distances in the perfect crystal, Å": {"N": [2.29, 2.29, 2.29, 2.29, 2.29, 2.29]}, "guest's distance from the site, Å": 0.0, "largest move of a host atom, Å": 0.03, "strain energy of the fixed cell, eV": 0.0, "atoms around the guest (x y z from it, Å)": "N 0.00 0.00 2.26; N 2.26 0.00 0.00; N 0.00 0.00 -2.26; N -2.26 0.00 0.00; N 0.00 -2.26 0.00; N 0.00 2.27 0.00; Zr 2.28 0.00 -2.28; Zr 0.00 2.28 -2.28; Zr -2.28 2.28 0.00; Zr -2.28 0.00 2.28; Zr 2.28 -2.28 0.00; Zr 0.00 -2.28 2.28; Zr -2.28 0.00 -2.28; Zr 2.28 2.28 0.00; Zr -2.28 -2.28 0.00; Zr 0.00 -2.28 -2.28; Zr 2.28 0.00 2.28; Zr 0.00 2.28 2.28"}}, "added, as an interstitial": {"solution energy, eV": {"r²SCAN": 8.52, "PBEsol": 8.61, "RPBE": 8.4, "optB86b-vdW": 8.41}, "agreement": "r²SCAN, PBEsol, RPBE and optB86b-vdW put it from 8.40 to 8.61 eV, a spread of 2% of r²SCAN's value.", "in r²SCAN": {"form": "The guest lies off the sites, 1.98 Å from the nearest.", "guest's nearest atoms' distances, Å": {"N": [1.97, 1.97, 1.97, 1.98], "Zr": [2.38, 2.38, 2.38, 2.38]}, "guest's Bader charge, e": 1.61, "guest's Bader volume, Å³": 3.8, "guest's moment, μB": 0.0, "relaxation volume, Å³": 17.2, "atoms around the guest (x y z from it, Å)": "N 1.13 1.13 -1.15; N -1.15 1.13 1.13; N 1.13 -1.15 1.13; N -1.14 -1.14 -1.14; Zr 1.38 1.38 1.38; Zr -1.38 1.37 -1.38; Zr 1.37 -1.38 -1.38; Zr -1.38 -1.38 1.37", "strain energy of the fixed cell, eV": 0.16}}}, "compared": {"Zr-rich (where N vacancies cost nothing)": {"lowest of these sites": {"r²SCAN": "Zr site", "PBEsol": "Zr site", "RPBE": "Zr site", "optB86b-vdW": "Zr site"}, "each route's highest saddle over the guest on its lowest site, eV": {"as an interstitial": {"r²SCAN": 9.61, "PBEsol": 9.32, "RPBE": 9.29, "optB86b-vdW": 9.22}, "by Zr vacancies": {"r²SCAN": 6.31, "PBEsol": 7.19, "RPBE": 5.78, "optB86b-vdW": 6.95}}, "lowest of these routes": {"r²SCAN": "by Zr vacancies", "PBEsol": "by Zr vacancies", "RPBE": "by Zr vacancies", "optB86b-vdW": "by Zr vacancies"}}, "N-rich (where Zr vacancies cost nothing)": {"lowest of these sites": {"r²SCAN": "Zr site", "PBEsol": "Zr site", "RPBE": "Zr site", "optB86b-vdW": "Zr site"}, "each route's highest saddle over the guest on its lowest site, or in a pair with a vacancy where that lies lower, eV": {"as an interstitial": {"r²SCAN": 11.88, "PBEsol": 12.34, "RPBE": 11.3, "optB86b-vdW": 12.08}, "by Zr vacancies": {"r²SCAN": 4.14, "PBEsol": 4.26, "RPBE": 3.85, "optB86b-vdW": 4.18}}, "such a pair's depth under the lowest site, with its vacancy paid for and with no clusters, eV": {"on Zr sites": {"r²SCAN": 0.05, "PBEsol": 0.04, "RPBE": 0.04, "optB86b-vdW": 0.05}}, "lowest of these routes": {"r²SCAN": "by Zr vacancies", "PBEsol": "by Zr vacancies", "RPBE": "by Zr vacancies", "optB86b-vdW": "by Zr vacancies"}}}, "run_times": ["r²SCAN relaxation of the perfect supercell, in our DFT code (128 atoms): 57 s on 16 vCPUs (AMD EPYC).", "r²SCAN single points at the full cutoff, on the fine mesh with a search for lower electronic states, and on the coarse mesh, in our DFT code (128 atoms): 1,172 s on 16 vCPUs (Intel Xeon).", "single points in PBEsol, RPBE, optB86b-vdW, in our DFT code (128 atoms): 121 s on 8 vCPUs (AMD EPYC).", "relaxations of a reference crystal or molecule in each functional, in our DFT code, 8 runs (2 atoms): 6 to 15 s each on 8 vCPUs (AMD EPYC).", "a search for single sites' forms with the learned potential PET-OMat-S 1.0, which only proposes structures (128 atoms): 76 s on 4 vCPUs (AMD EPYC).", "r²SCAN relaxations of one site, in our DFT code (128 atoms): 86 s on 8 vCPUs (AMD EPYC).", "r²SCAN single points at the full cutoff, on the fine mesh with a search for lower electronic states, and on the coarse mesh, in our DFT code, 3 runs (128 to 129 atoms): 33 to 47 s each on one H100.", "single points in PBEsol, RPBE, optB86b-vdW, in our DFT code, 2 runs (128 to 129 atoms): 15 to 18 s each on one H100.", "a search for forms and paths with the learned potential PET-OMat-S 1.0, which only proposes structures (129 atoms): 425 s on 8 vCPUs (AMD EPYC).", "a stretch of the search for the lowest path, which is many r²SCAN relaxations and elastic bands, in our DFT code (129 atoms): 48 s on one H100."]}